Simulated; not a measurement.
{"formula": "ScTaPd2Sn2", "space_group": "Pmn2_1", "property": "spin–orbit splittings at the band edges", "method": {"name": "r²SCAN with spin–orbit coupling", "program": "dft", "known_error": "In our tests on 11 semiconductors with no atom heavier than tellurium, r²SCAN's split-off energies were typically 5% under the measured ones (in Carrier and Wei, arXiv:cond-mat/0403409), while its gaps are usually too narrow, and its spin splittings have had only one test against measurement (Sakano et al., arXiv:1205.3005)."}, "notes": ["The bands, and so the gap, were made self-consistent with spin–orbit coupling, with no atom moved.", "Coordinates of k are in the reciprocal axes of the conventional cell.", "The remaining notes are on the crystal's structure and ground state.", "In an intermetallic compound, boride, carbide or silicide of a transition metal, the gap in r²SCAN can be too wide as well as too narrow."], "structure": {"cell": {"a": 4.423, "b": 8.884, "c": 6.28}, "sites": [["Sc", "2a", 0, 0.1214, 0], ["Ta", "2a", 0, 0.6263, 0.007], ["Pd", "2a", 0, 0.3852, 0.2633], ["Pd", "2a", 0, 0.8645, 0.2451], ["Sn", "2a", 0, 0.1256, 0.4949], ["Sn", "2a", 0, 0.6267, 0.5126]], "relaxed_in": "r²SCAN", "starting_structure": "a calculated one from the Open Quantum Materials Database"}, "values": {"r²SCAN_gap_without_the_coupling_eV": 0.45, "r²SCAN_gap_with_the_coupling_eV": 0.39, "valence_top_at": "near k = (0, 0.33, 0)", "conduction_bottom_at": "near k = (0.5, 0, 0.02)", "valence_spin_splitting_meV": 32, "valence_spin_splitting_coefficient_α_eV_Å": 0.19, "conduction_spin_splitting_meV": 14, "conduction_spin_splitting_coefficient_α_eV_Å": 0.33}, "ground_state": {"method": "r²SCAN", "program": "dft", "energy_above_hull_meV_per_atom": 9, "magnetic_order": "none"}, "notes_on_the_results": {"notes": ["Without the coupling, neither edge is a threefold level that lies clear of the other bands, so no split-off energy is given.", "Spins at the valence edge: the band's two branches lie 32 meV apart. The edge lies 0.118 Å⁻¹ from the zone-boundary point k = (0, 0.5, 0), where time reversal makes them meet, and 9.9 meV higher than the band there. Near that point they part by 2αk, with a linear coefficient α of 0.19 eV Å along [0 1 0] and next to nothing across it. The spins keep mostly to one axis, along [1 0 0]. Their component along it makes up 98% of their squared length, with each direction of k weighted by its splitting squared. Rashba's pattern makes up 64% of the spins' squared length, with the same weights.", "Spins at the conduction edge: the band's two branches lie 14 meV apart. The edge lies 0.021 Å⁻¹ from the zone-boundary point k = (0.5, 0, 0), where time reversal makes them meet, and 3.1 meV lower than the band there. Near that point they part by 2αk, with a linear coefficient α of 0.33 eV Å along [0 0 1], 0.20 along [1 0 0], and next to nothing at right angles to both. The spins keep mostly to one axis, along [0 1 0]. Their component along it makes up 100% of their squared length, with each direction of k weighted by its splitting squared. But the spin–orbit field that splits the branches keeps less to one axis than the spins do, since they follow it more fully along some axes than along others. The field's share, which is the largest α² over the sum of α² along α's three principal axes, is 74%, and counts as the overall share. Rashba's pattern makes up 50% of the spins' squared length, with the same weights."]}, "run_times": {"this_property": ["r²SCAN+SOC single point with band energies (12 atoms, 72 k-points, with a search for the band edges over many further k-points): 79 s on 16 vCPUs (AMD EPYC)."]}}